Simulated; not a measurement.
{"formula": "K3PS3", "space_group": "P2_13", "property": "refractive index and optical absorption", "method": {"name": "r²SCAN+rVV10 by independent particles, moved to HSE06's gap, without excitons, local fields, phonons or spin–orbit coupling", "program": "dft", "known_error": "In our tests on 54 crystals with direct gaps over 1.2 eV, it missed the refractive index measured below the gap by 3% on average, while Abbe numbers were about a quarter too high, and absorption near the edge was often only half the measured."}, "notes": ["The onsets share the error of HSE06's gap. In our tests on 150 semiconductors to which it gave 1 to 4 eV, HSE06 missed the measured gap by 0.3 eV on average, and was up to about 1 eV too narrow in ionic ones.", "Coordinates of k are in the reciprocal axes of the conventional cell.", "The remaining notes are on the crystal's structure and ground state.", "The gap in r²SCAN+rVV10 is typically 20 to 30% too narrow, by our tests."], "values": {"refractive_index_at_long_wavelengths": 1.93, "electronic_permittivity": 3.74, "refractive_index_at_589_nm": 2.01, "abbe_number": 17, "onset_of_direct_absorption_at_1_per_μm_eV": 3.68, "onset_above_band_gap_eV": 0.11, "onset_of_direct_absorption_at_10_per_μm_eV": 3.68, "direct_absorption_at_589_nm_per_μm": 0, "efficiency_of_an_ideal_solar_cell_0.5_μm_thick_by_direct_absorption_percent": 0.6}, "structure": {"cell": {"a": 9.244}, "sites": [["K", "4a", 0.0757, 0.0757, 0.0757], ["K", "4a", 0.3117, 0.3117, 0.3117], ["K", "4a", 0.8093, 0.8093, 0.8093], ["P", "4a", 0.522, 0.522, 0.522], ["S", "12b", 0.011, 0.198, 0.4079]], "relaxed_in": "r²SCAN+rVV10", "starting_structure": "a guess, made by putting other elements into another crystal's structure, and relaxing or resizing it with learned potentials"}, "ground_state": {"method": "r²SCAN+rVV10", "program": "dft", "energy_above_hull_meV_per_atom": 15, "magnetic_order": "none"}, "notes_on_the_results": {"notes": ["Every transition is moved up by 0.68 eV, which makes the least direct gap 3.68 eV, as in HSE06. The band gap in HSE06 is 3.57 eV, and without phonons nothing is absorbed between the two.", "The transition across r²SCAN+rVV10's least direct gap, at a point near k = (0.3, 0.3, 0.2), is weak: its Kane energy 2|p|²/m is 0.15 eV, as a mean over polarisations. Several states lie at each end, and the Kane energy is summed over those at one end. The first transition at that point whose mean Kane energy is 1 eV or more lies 1.16 eV higher. But absorption is strong just above that gap, so the transition across the least direct gap doesn't describe the edge.", "Up to 11 eV, the mean ε₂, smoothed by 0.1 eV, has peaks of 1.2 at 3.8 eV, 3.2 at 4.6 eV, 7.8 at 7.8 eV and 6.1 at 8.6 eV."]}, "run_times": {"this_property": ["HSE06 single point with band energies (28 atoms, 3×3×3 k-mesh, bands at 6 k-points): 76 s on 16 vCPUs (Intel Xeon).", "r²SCAN+rVV10 single point with independent-particle optics (28 atoms, 3×3×3 k-mesh, 240 bands, k·p interpolation between the k-points): 1.8 min on 4 vCPUs (Intel Xeon).", "r²SCAN+rVV10 single point with independent-particle optics (28 atoms, 3×3×3 k-mesh, 1 k-point for the optics, 60 empty bands): 87 s on 4 vCPUs (Intel Xeon).", "Together these used 33 vCPU-minutes."]}}